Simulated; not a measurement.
{"formula": "Ca5InGa4", "space_group": "P4/mmm", "property": "relaxed structure and formation energy", "method": {"name": "r²SCAN", "program": "dft", "known_error": "On alloys and other crystals with few anions or none in our tests, it missed measured formation enthalpies by 0.05 eV per atom and volumes by 1.5% on average. Its competing phases and elements may have used any of our builds. Put on one zero, their energies agreed within 0.13 meV per atom in nine of ten, but about one magnetic run in fifty ended in another state."}, "notes": ["A learned potential took the relaxation's first steps, and DFT finished it. No distortion of lower symmetry was looked for, except any that an order of spins or orbitals brings, so the crystal may be unstable against one.", "The hull is built from a list of measured and predicted phases of these elements, in the same method. Most of those were relaxed by a learned potential and then loosely by DFT, which in a few left the potential's cell as it was.", "The states at the Fermi level are averaged over about 0.1 eV.", "A label such as Ca1 counts that element's sites, in the structure's order.", "The formation energy is relative to fcc Ca, tetragonal In and α-Ga.", "Our list of phases has no other structure of this formula, so none was compared."], "structure": {"cell": {"a": 3.676, "c": 18.559}, "sites": [["Ca", "1a", 0, 0, 0], ["Ca", "2g", 0, 0, 0.1954], ["Ca", "2g", 0, 0, 0.3893], ["In", "1d", 0.5, 0.5, 0.5], ["Ga", "2h", 0.5, 0.5, 0.0986], ["Ga", "2h", 0.5, 0.5, 0.2919]], "relaxed_in": "r²SCAN", "before_relaxation": {"source": "a calculated one from the Alexandria database", "space_group": "P4/mmm", "cell": {"a": 3.721, "c": 18.486}, "sites": [["Ca", "1a", 0, 0, 0], ["Ca", "2g", 0, 0, 0.1946], ["Ca", "2g", 0, 0, 0.3892], ["In", "1d", 0.5, 0.5, 0.5], ["Ga", "2h", 0.5, 0.5, 0.0977], ["Ga", "2h", 0.5, 0.5, 0.2915]]}}, "values": {"formation_energy_eV_per_atom": -0.497, "energy_above_hull_meV_per_atom": 48, "cohesive_energy_eV_per_atom": 2.91, "band_gap_eV": 0.0, "states_at_fermi_level_per_eV_per_atom": 0.43, "unenhanced_sommerfeld_coefficient_mJ_per_K2_per_mol_of_atoms": 1.02, "density_g_per_cm3": 3.93, "volume_Å3_per_atom": 25.08, "magnetic_order": "none", "dimensions_of_bonding": 3, "is_polar": false, "nearest_neighbours_Å": {"Ca–Ga": 3.16, "Ca–In": 3.31}, "neighbours": {"Ca1": "8 Ga at 3.18 Å and 6 Ca (2 at 3.63 and 4 at 3.68 Å)", "Ca2": "8 Ga at 3.16 Å and 6 Ca (1 at 3.60, 1 at 3.63 and 4 at 3.68 Å)", "Ca3": "4 Ga at 3.17 Å, 4 In at 3.31 Å and 5 Ca (1 at 3.60 and 4 at 3.68 Å)", "In": "8 Ca at 3.31 Å and 4 In at 3.68 Å", "Ga1": "8 Ca (4 at 3.16 and 4 at 3.18 Å)", "Ga2": "8 Ca (4 at 3.16 and 4 at 3.17 Å)"}, "shortest_distances_of_other_pairs_Å": {"Ga–Ga": 3.59, "In–Ga": 3.86}, "lowest_mixture_of_other_formulas": [{"formula": "CaGa", "space_group": "Cmcm", "share_of_atoms": 0.8, "formation_energy_eV_per_atom": -0.534, "structure_is_from": "the Materials Project"}, {"formula": "CaIn", "space_group": "I4/mmm", "share_of_atoms": 0.2, "formation_energy_eV_per_atom": -0.586, "structure_is_from": "the Materials Project"}], "energy_above_that_mixture_meV_per_atom": 48}, "notes_on_the_results": {"notes": ["No lower state came from starting with parallel or opposed spins."]}, "run_times": {"relaxation_and_ground_state": ["The learned potential PET-MAD, first guess at the structure, which DFT may not use (10 atoms): 15 s on 4 vCPUs (AMD EPYC).", "r²SCAN single point, 10 runs: from 10 s (10 atoms, 128 k-points, light settings) to 36 s (10 atoms, 128 k-points, spin-polarised, light settings) on 4 vCPUs (AMD EPYC), summing to 3.5 min.", "r²SCAN single point (20 atoms, 81 k-points, spin-polarised, light settings): 12 s on 16 vCPUs (AMD EPYC).", "r²SCAN relaxation (10 atoms, 144 k-points, 5 steps): 18 s on 4 vCPUs (AMD EPYC).", "r²SCAN relaxation (10 atoms, 392 k-points, 5 steps): 14 s on 16 vCPUs (AMD EPYC).", "r²SCAN single point with band energies (10 atoms, 256 k-points, bands at 124 k-points): 11 s on 16 vCPUs (AMD EPYC).", "Together these used 26 vCPU-minutes."]}}